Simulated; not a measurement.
{"formula": "Ti2Ir3In2", "space_group": "R-3m", "property": "phonon-limited electrical resistivity", "method": {"name": "Harmonic phonons and their coupling to the electrons by linear response in PBEsol, with spin–orbit coupling, and then the Boltzmann equation, whose result our own script scales to the converged plasma energy", "program": "dft", "known_error": "In our tests on 16 heavy metals it gave 0.6 to 1.3 times the measured resistivities, and typically 0.85 times."}, "notes": ["The mesh of phonons stands for a supercell 12 Å wide. The electrons' smearing of 0.4 eV, with which the phonons were calculated, can hide a weak charge-density wave. For the sums over the Fermi surface, the phonons and their coupling were interpolated onto a much denser mesh.", "The resistivity that is given without an axis is the inverse of the conductivity's mean over directions, the mean free path is a mean too, and the plasma energy a root mean square.", "In our tests on 19 superconductors, which were without spin–orbit coupling, λ in PBEsol missed the value inferred from experiment by a factor of 1.4 on average.", "It's in PBEsol since we don't run r²SCAN's linear response with spin–orbit coupling."], "caution": "Some of these results are doubtful; see the notes after them.", "values": {"resistivity_300K_microohm_cm": 24, "resistivity_by_axis_300K_microohm_cm": {"a": 26, "c": 20}, "resistivity_rise_300K_percent_per_K": 0.36, "resistivity_77K_microohm_cm": 3.9, "resistivity_of_8nm_wire_along_best_of_three_axes_300K_microohm_cm": 43, "current_weighted_mean_free_path_300K_nm": 10, "drude_lifetime_300K_fs": 19, "electronic_thermal_conductivity_by_wiedemann_franz_300K_W_per_m_K": 30, "plasma_energy_eV": 3.2, "plasma_energy_by_axis_eV": {"a": 3.1, "c": 3.5}, "root_mean_square_fermi_speed_1e6_m_per_s": 0.4, "states_of_both_spins_at_fermi_level_per_eV_per_atom": 0.43, "electron_phonon_coupling_lambda": 0.25, "transport_electron_phonon_coupling": 0.24, "phonon_energy_below_which_half_of_the_transport_coupling_lies_meV": 14, "phonon_energy_below_which_half_of_the_resistivity_at_77K_lies_meV": 13}, "structure": {"cell": {"a": 4.392, "c": 21.775}, "sites": [["Ti", "6c", 0, 0, 0.3795], ["Ir", "3a", 0, 0, 0], ["Ir", "6c", 0, 0, 0.261], ["In", "6c", 0, 0, 0.1298]], "relaxed_in": "r²SCAN", "starting_structure": "a guess, made by putting other elements into another crystal's structure, and relaxing or resizing it with learned potentials"}, "ground_state": {"method": "r²SCAN", "program": "dft", "energy_above_hull_meV_per_atom": 0, "magnetic_order": "none"}, "notes_on_the_results": {"notes": ["The values aren't for the structure given, but for the one to which it relaxes again in PBEsol without spin–orbit coupling, where its volume is 1.6% smaller.", "The density of states is averaged over much less than 0.1 eV, and a mean over that range differs from it.", "In μΩ cm, the resistivity is 1207 times the transport coupling, λ_tr, over the square of the plasma energy in eV, times 0.95 for how fully 300 K excites the phonons, and times 0.91 for the rest: the current favours the states that scatter least, and the bands change within kT of the Fermi level. The rise with temperature and the value at 77 K are by Ziman's formula, which at 77 K lay 10 to 80% above the full Boltzmann equation in our tests.", "The wire is a square one along c, the best of three directions at right angles, whose walls scatter every electron diffusely. Wires in other directions may differ: in our two tests on cubic metals, they gave up to 7% more in NiAl, and about twice as much in ReO₃.", "The mean free path isn't scaled to the converged plasma energy, and its convergence with the mesh for the Fermi surface wasn't checked. With an eighth of the points on the mesh for the Fermi surface, the resistivity comes out within 1%, and the wire's differs by under 1%. The full mesh's density of states is within 3% of the converged one. The phonons' own mesh wasn't refined. At q = (0, 0, 1.5) and q = (0.5, 0, 0.5) in the reciprocal axes of the cell that is given, where a distortion would double the primitive cell, the phonons are merely interpolated, so an instability there could be missed."]}, "run_times": {"this_property": ["PBEsol single point, 2 runs (7 atoms): 6 s (108 k-points) and 20 s (864 k-points) on 4 vCPUs (Intel Xeon).", "PBEsol relaxation (7 atoms, 338 k-points, 5 steps): 16 s on 4 vCPUs (Intel Xeon).", "PBEsol+SOC DFPT electron–phonon coupling with its ground state, Boltzmann resistivity and Eliashberg equations (7 atoms, 432 k-points, 16-point q-mesh, 8,192-point fine k- and q-mesh): 20 min on 60 vCPUs (AMD EPYC).", "Together these used 20 vCPU-hours."]}}